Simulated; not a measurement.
{"formula": "Sr2PtO3", "space_group": "Immm", "property": "elastic stiffness", "method": {"name": "r²SCAN, from the stresses under strains of about 1% with the atoms relaxed, at 0 K", "program": "dft", "known_error": "In our tests of r²SCAN on semiconductors and insulators without moments, the bulk modulus was typically 6% from the measured one (167 crystals), and the shear modulus 4%, mostly too high (57)."}, "notes": ["The constants are the independent ones, in Voigt's notation, with x along a and y in the plane of a and b.", "The first three moduli are a polycrystal's, as Hill's means of Reuss's and Voigt's bounds, and they give the sound speeds and the Debye temperature. The hydrostatic bulk modulus is a single crystal's, in the limit of zero pressure. The minimum conductivity is Cahill's estimate of what vibrations alone would carry in the same solid fully disordered, at high temperature, and isn't the crystal's.", "An elastically stable crystal can still have unstable vibrations.", "The values leave out spin–orbit coupling."], "caution": "The crystal's structure or ground state is in some doubt; see the notes after the results.", "values": {"bulk_modulus_GPa": 114, "shear_modulus_GPa": 64.2, "young_modulus_GPa": 162, "poisson_ratio": 0.26, "elastically_stable": true, "elastic_constants_GPa": {"C11": 145, "C12": 43.2, "C13": 59.1, "C22": 356, "C23": 53.0, "C33": 279, "C44": 65.7, "C55": 44.5, "C66": 37.6}, "density_g_per_cm3": 7.59, "hydrostatic_bulk_modulus_GPa": 106, "bulk_modulus_bounds_GPa": [106, 121], "shear_modulus_bounds_GPa": [57.3, 71.2], "universal_anisotropy_index": 1.4, "bulk_over_shear_modulus": 1.77, "young_moduli_along_x_y_z_GPa": [129, 338, 251], "linear_compressibilities_along_x_y_z_per_TPa": [5.51, 1.83, 2.07], "longitudinal_sound_speed_km_per_s": 5.12, "transverse_sound_speed_km_per_s": 2.91, "mean_sound_speed_km_per_s": 3.23, "debye_temperature_K": 388, "minimum_lattice_thermal_conductivity_W_per_m_K": 0.99}, "structure": {"cell": {"a": 3.579, "b": 4.001, "c": 12.78}, "sites": [["Sr", "4i", 0, 0, 0.3532], ["Pt", "2a", 0, 0, 0], ["O", "2d", 0.5, 0, 0.5], ["O", "4i", 0, 0, 0.1611]], "relaxed_in": "r²SCAN", "starting_structure": "a calculated one from the Alexandria database"}, "ground_state": {"method": "r²SCAN", "program": "dft", "energy_above_hull_meV_per_atom": 22, "magnetic_order": "none"}, "notes_on_the_results": {"notes": ["The remaining notes are on the crystal's structure and ground state.", "In our tests on compounds of Rh, Ir, Pd, Pt or Au with oxygen or a halogen, so narrow a gap in r²SCAN was typically 45 to 65% narrower than HSE06's, which may itself be too wide."]}, "run_times": {"this_property": ["r²SCAN relaxation in a fixed cell for the elastic constants, 6 runs (6 atoms, 576 k-points, 4 steps): 10 to 12 s each on 16 vCPUs (AMD EPYC), summing to 64 s."]}}